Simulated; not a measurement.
{"formula": "AuSe6Cl2", "space_group": "P-1", "property": "Mössbauer parameters", "of": {"nucleus": "197Au"}, "method": {"name": "r²SCAN+rVV10", "program": "dft", "known_error": "Those of linear gold(I) were 11 to 38% too small, and those of square-planar gold(III) up to 1.9 mm/s off, most of all where the measured one is near zero. These runs use the DFT code's usual PAW data, as the ground state did."}, "notes": ["The hyperfine field rests on the calculated magnetic order, leaves out its orbital and dipolar parts, which can be as large, and isn't given as a value. It has hardly been tested at this nucleus, and may be several times off.", "Spin–orbit coupling is left out, which can move the gradients at and beside Au. In our tests it moved some heavy elements' by next to nothing, and Bi's in Bi₂Se₃ by over half.", "The gradients are those of the magnetic state, whose order, uneven filling of the orbitals or slight distortion can give a site a gradient or an asymmetry that the structure's symmetry forbids.", "The remaining notes are on the crystal's structure and ground state.", "A non-collinear magnetic order, of which none was calculated, may be lower.", "Without a U, the gap in r²SCAN+rVV10 of a compound with moments on an open d shell can be several times too narrow.", "r²SCAN+rVV10 can choose the wrong magnetic order, or give one to a crystal that really has none."], "values": {"sites": {"Au": {"isomer_shift_mm_per_s": null, "quadrupole_splitting_mm_per_s": 2.18, "Vzz_1e21_V_per_m2": 20.5, "asymmetry": 0.12, "Vzz_axis": "at 89° to its shortest bond (to Cl)", "contact_hyperfine_field_T": null}}}, "structure": {"cell": {"a": 4.242, "b": 7.648, "c": 7.933, "alpha": 67.97, "beta": 84.12, "gamma": 85.08}, "sites": [["Au", "1a", 0, 0, 0], ["Se", "2i", 0.051, 0.5235, 0.7645], ["Se", "2i", 0.1824, 0.7273, 0.2808], ["Se", "2i", 0.1564, 0.2254, 0.478], ["Cl", "2i", 0.4011, 0.866, 0.8318]], "relaxed_in": "r²SCAN+rVV10", "starting_structure": "a calculated one, made by putting other elements into a structure from the Materials Project or the Crystallography Open Database and relaxing it with the learned potential PET-OMat"}, "ground_state": {"method": "r²SCAN+rVV10", "program": "dft", "energy_above_hull_meV_per_atom": 46, "magnetic_order": "antiferromagnetic"}, "notes_on_the_results": {"notes": ["The parameters are for atoms at rest. Velocities are for the γ ray of 77.3 keV. The splitting has the sign of eQVzz, for the ground level's tabulated quadrupole moment Q of +547 mb (Stone, IAEA, INDC(NDS)-0833, 2021).", "At Au the isomer shift comes out as −1.05 mm/s.", "At Au the calculation gives a contact hyperfine field of size 85.7 T.", "By Löwdin's projections in the DFT code, Au's d orbitals hold 9.53 electrons, and dxy + dx²−y² − (dxz + dyz)/2 − dz² is −0.31, with z along the axis of Vzz. These counts move charge from anions to cations, so they compare only between sites with like neighbours, and to about 0.03 electron. A positive imbalance makes Vzz more positive, but uneven p orbitals, which aren't counted, often outweigh it.", "The isomer shift is against a source in Pt, from the density at the nucleus by a straight line that is fitted to the measured shifts of 12 sites. It misses those by nearly a fifth of their range, so the shift isn't given as a value."]}, "run_times": {"this_property": ["r²SCAN+rVV10 single point with electric field gradients (18 atoms, 100 k-points, spin-polarised): 3.1 min on 16 vCPUs (Intel Xeon).", "r²SCAN+rVV10 single point (18 atoms, 100 k-points, spin-polarised): 76 s on 16 vCPUs (Intel Xeon).", "Together these used 69 vCPU-minutes."]}}